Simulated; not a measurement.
{"formula": "CsWSbO6", "space_group": "Ima2", "property": "band gap", "method": {"name": "HSE06, without phonons or spin–orbit coupling, but for the values that name the coupling", "program": "dft"}, "notes": ["HSE06's band edges were sought on its k-mesh, at points where the ground state's bands lie at or near their edges, and where its own levels pointed to a narrower gap. So a place that symmetry doesn't fix is usually taken from those bands, and is only rough.", "The change that spin–orbit coupling makes to the gap is from HSE06 made self-consistent with it.", "Coordinates of k are in the reciprocal axes of the conventional cell."], "structure": {"cell": {"a": 7.213, "b": 10.262, "c": 7.44}, "sites": [["Cs", "4b", 0.25, 0.1276, 0], ["W", "4b", 0.25, 0.7418, 0.2639], ["Sb", "4a", 0, 0, 0.4866], ["O", "4b", 0.25, 0.0733, 0.4859], ["O", "4b", 0.25, 0.6862, 0.4914], ["O", "8c", 0.0644, 0.6272, 0.1773], ["O", "8c", 0.0642, 0.6293, 0.7988]], "relaxed_in": "r²SCAN", "starting_structure": "a calculated one from the Materials Project"}, "values": {"band_gap_eV": 4.37, "gap_type": "indirect", "valence_top_at": "near k = (0.58, 0, 0)", "conduction_bottom_at": "Γ", "least_direct_gap_eV": 4.62, "least_direct_gap_at": "near k = (0.5, 0, 0)", "band_gap_with_spin_orbit_eV": 4.35, "least_direct_gap_with_spin_orbit_eV": 4.49}, "ground_state": {"method": "r²SCAN", "program": "dft", "energy_above_hull_meV_per_atom": 0, "band_gap_eV": 3.36, "band_gap_with_spin_orbit_eV": 3.34, "magnetic_order": "none"}, "notes_on_the_results": {"on_the_method": {"known_error": "In our tests on 35 oxides of early transition metals to which it gave over 4 eV, HSE06's gap was always wider than the measured one, mostly an edge of absorption, by 1.0 eV on average."}}, "run_times": {"this_property": ["HSE06 single point with band energies, 2 runs (18 atoms): 17 s (16 k-points, bands at 1 k-point) and 21 s (3×3×3 k-mesh, bands at 7 k-points) on 16 vCPUs.", "HSE06+SOC single point with band energies (18 atoms, 16 k-points, bands at 1 k-point): 2.0 min on 16 vCPUs (Intel Xeon).", "Together these used 42 vCPU-minutes."]}}